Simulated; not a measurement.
{"property": "core-level binding energies and their shifts (XPS)", "surface": "α-cristobalite SiO₂(101) with 4.9 single silanols per nm²", "species": "InMe2(OiPr) (isopropoxodimethylindium), after a reaction on the surface. It has become C5H14InO (with H from the slab, bonded to the surface's O). Within the slab 1 O–H bond opened.", "structure_from": "r²SCAN+rVV10 in our DFT code relaxed it, after a search with a learned potential. That search was for the whole adsorbate and met this product on the way, so other products may lie lower, and the barrier to it wasn't calculated. In that functional it lies at -1.97 eV from the clean slab and the free adsorbate.", "series": ["Core levels of the products of the adsorption of compounds of In on α-cristobalite SiO₂(101) with 4.9 single silanols per nm², changing the ligands", "Core levels of the products of the adsorption of the compounds MMe2(OiPr) on α-cristobalite SiO₂(101) with 4.9 single silanols per nm², changing the central atom M", "Core levels of the products of the adsorption of InMe2(OiPr) on the metals, nitrides and oxides that meet in selective deposition, changing the surface"], "slab": "The slab was cut from the bulk crystal, with two sheets of tetrahedra. Its lowest layers are held at the bulk's places, and their cut bonds are capped with H. Its top was annealed with the learned potential PET-MAD-S 1.6, and r²SCAN+rVV10 then chose among several forms. Here its cell has 65 O, 32 Si, 29 H, In and 5 C in all, on 1.63 nm², which makes 0.61 of the added species per nm².", "definition": "A binding energy is the energy that takes one electron out of that atom's core shell, with the other electrons relaxed and the nuclei held, as in the main line of an X-ray photoelectron spectrum (XPS). It counts from the clean face's vacuum level, with the substrate's own lines held where they are on the clean face, as spectra are aligned in practice. A measured spectrum counts from the sample's Fermi level, and so lies several eV lower, so it's the distances between the lines here, the substrate's included, that compare with one. A shift is this line less the other, so that a positive one is a higher binding energy. Its initial-state part is the change in the depth of the shell's Kohn–Sham level without a hole, and its final-state part is the rest, which is negative where the hole is better screened. Satellites, multiplets and vibrations are left out.", "method": "Plane-wave PAW DFT in VASP 6.6.1, in r²SCAN, HSE06 and PBEsol, all on that one structure, with a cutoff of 450 eV, real-space projectors, Gaussian smearing of 0.05 eV, the Γ point, and the Coulomb kernel cut off across the vacuum. The PAW files are O, Si_GW, H, In_d and C. Each energy is the difference of two self-consistent total energies, with and without the hole (ΔSCF). The hole is spherical and has no spin, and the rest of the core is frozen. The runs have no spin. The electron leaves the slab. Our own classical correction turns the thin slab, with a hole in every cell, into a thick solid with one hole. It treats the hole as a charge in a layered dielectric (after Komsa and Pasquarello, Phys. Rev. Lett. 110, 095505, 2013), whose permittivity is the slab's own answer to a field in r²SCAN. With a hole the bands' fillings are held, with few or no empty bands, so VASP's warnings of too few bands and of their order are expected. The energy is minimised until a step gains under 3 meV, or for at most 16 steps (twice, if those still gain over 30), in PBEsol from the ground state's orbitals, and then in each other functional from the last one's. That aims at the state which grows out of the ground state, though where the hole pulls an empty level down, electrons can drift into it. Charges are Bader's, from critic2, and count the hole's own. They're only a rough guide to a shift, since a hole makes its atom's basin swell, and the border between two atoms of one element moves easily. So a species' gain of Bader electrons overstates what the hole draws from the slab, most of all where its atom is bonded to the surface. A bond here is a distance within about 0.4 Å of the sum of two covalent radii.", "scale": "The calculation gives only differences, so each functional is made to match one measured line of each element, which no shift depends on: In 3d5/2 at 443.9 eV from the Fermi level in indium (as given by the X-Ray Data Booklet), with HSE06 made to match r²SCAN on InMe3 gas instead; O 1s at 539.9 eV in H2O gas (as given by Ozaki et al., 2016); C 1s at 290.84 eV in CH4 gas (as given by Wang and Chong, 2025); Si 2p3/2 at 107.1 eV in SiH4 gas (our estimate from the 107.3 eV that Ozaki et al., 2016 give for Si 2p, which we take for the doublet's centre). ", "known_errors": "Our lab check was on OH, water and small molecules on oxides, half of them on TiO₂. r²SCAN missed 14 measured shifts between two lines of one element in one sample by 0.30 eV on average, or 11% of their mean size (HSE06 by 0.31 eV and PBEsol by 0.29 eV), and by 1.1 at most, and had the right sign in 14 of the 14 of 0.2 eV or more. It missed 4 distances between lines of unlike elements by 0.34 eV on average, or 0.16% (HSE06 by 0.26 eV and PBEsol by 0.53 eV), and by 0.5 at most. That met our own marks. It had no case like this one, with such a species on this sort of substrate, so these values' errors may be larger. The scale of In is set in a metallic crystal, and carries over to other materials less well. On such scales r²SCAN's binding energies of gases were off from measurements by -0.1 to +0.1 eV for Sn, -1.2 to -0.3 eV for Ti, -1.1 to -0.3 eV for Cr, +0.3 to +0.4 eV for Fe and +0.2 to +0.9 eV for Co (at most 0.3%), and no other element was tested. A distance between such a line and another element's has that error too, and shifts between like compounds should be surer. On the molecules by which we chose the PAW files, r²SCAN's shifts differed on average from those of all-electron PySCF, whose whole core relaxes, by 0.04 eV for In (2%; 3 molecules; 0.08 eV in the final-state part alone), 0.03 eV for O (2%; 8 molecules; 0.05 eV in the final-state part alone), 0.05 eV for C (1%; 10 molecules; 0.03 eV in the final-state part alone) and 0.18 eV for Si (7%; 6 molecules; 0.11 eV in the final-state part alone). In tests on a few insulators and semiconductors, a line moved by 0.03 eV on average and 0.16 at most with the holes twice as far apart, at the same coverage (21 holes, in PBEsol); by 0.03 eV on average and 0.10 at most with a thicker slab (9 holes, in PBEsol); by 0.01 eV on average and 0.08 at most with a finer k-mesh (15 holes, in PBEsol); by 0.03 eV on average and 0.13 at most with a cutoff of 600 eV and exact projectors (9 holes, in r²SCAN). Between our thin slabs of one compound, the distance of the substrate's own lines from each other varies by up to about 0.4 eV (0.7 in SrTiO₃). No shift of a surface species from a free molecule was checked against measurements, and such a one also has the error of the face's vacuum level. The lines are for this coverage, and include the field of the species in the other cells. In three PBEsol tests outside metals, a quarter of the coverage moved a line by 0.14 to 0.37 eV, or 14 to 27% of the species' change to the vacuum level. A line also depends on its structure: bonds 0.02 Å shorter moved one molecule's Hf 4f by 0.22 eV.", "substrate": {"about": "Its own lines are of a hole on one atom near the clean slab's middle, which is only 4 Å under its outermost atoms, moved by their initial-state shifts to the mean of that element's atoms there.", "binding_energy_eV": {"Si 2p3/2": {"r²SCAN": 108.64, "HSE06": 108.69, "PBEsol": 108.4}, "O 1s": {"r²SCAN": 537.97, "HSE06": 537.95, "PBEsol": 537.94}}, "electronic_permittivity_in_the_slab's_middle_in_r²SCAN": 2.2, "change_of_the_vacuum_level_from_the_clean_face's_in_r²SCAN_eV": -0.76}, "lines": [{"line": "In 3d5/2", "atom": "In1", "which_is": "In in C5H14InO, bonded to 2 C and O, and to O of the surface", "atoms_like_it_with_itself": 1, "bond_lengths_ang": {"C": [2.14, 2.15], "O": [2.35], "surface O": [2.06]}, "height_over_the_clean_face's_outermost_heavy_atom_ang": 1.7, "binding_energy_eV": {"r²SCAN": 450.45, "HSE06": 450.48, "PBEsol": 450.4}, "shifts": [{"from": "free InMe2(OiPr)'s In bonded to O and 2 C", "eV": {"r²SCAN": -0.26, "HSE06": -0.27, "PBEsol": -0.29}, "initial-state_part_in_r²SCAN_eV": 0.33, "final-state_part_in_r²SCAN_eV": -0.59}], "in_r²SCAN": {"bader_charge_without_and_with_the_hole_e": [1.42, 1.83], "species'_gain_of_bader_electrons_with_the_hole": 0.14, "correction_for_the_hole's_images_already_included_eV": 2.24}}, {"line": "O 1s", "atom": "O2", "which_is": "O in C5H14InO, bonded to H, C and In", "atoms_like_it_with_itself": 1, "bond_lengths_ang": {"H": [0.99], "C": [1.46], "In": [2.35]}, "hydrogen_bonds": ["accepted from O, 1.88 Å from the H", "donated to O, 1.78 Å from the H"], "height_over_the_clean_face's_outermost_heavy_atom_ang": 1.4, "binding_energy_eV": {"r²SCAN": 538.9, "HSE06": 538.92, "PBEsol": 538.91}, "shifts": [{"from": "the substrate's own line", "eV": {"r²SCAN": 0.93, "HSE06": 0.97, "PBEsol": 0.97}, "initial-state_part_in_r²SCAN_eV": 1.09, "final-state_part_in_r²SCAN_eV": -0.16}, {"from": "free InMe2(OiPr)'s O bonded to C and In", "eV": {"r²SCAN": 3.15, "HSE06": 3.22, "PBEsol": 2.96}, "initial-state_part_in_r²SCAN_eV": 3.15, "final-state_part_in_r²SCAN_eV": 0.0}], "in_r²SCAN": {"bader_charge_without_and_with_the_hole_e": [-1.24, -0.76], "species'_gain_of_bader_electrons_with_the_hole": 0.11, "correction_for_the_hole's_images_already_included_eV": 2.22}}, {"line": "C 1s", "atom": "C3", "which_is": "C in C5H14InO, bonded to 3 H and In", "atoms_like_it_with_itself": 2, "bond_lengths_ang": {"H": [1.09, 1.09, 1.09], "In": [2.15]}, "height_over_the_clean_face's_outermost_heavy_atom_ang": 2.2, "binding_energy_eV": {"r²SCAN": 289.52, "HSE06": 289.58, "PBEsol": 289.6}, "shifts": [{"from": "free InMe2(OiPr)'s C bonded to 3 H and In", "eV": {"r²SCAN": -0.27, "HSE06": -0.26, "PBEsol": -0.31}, "initial-state_part_in_r²SCAN_eV": 0.34, "final-state_part_in_r²SCAN_eV": -0.61}], "in_r²SCAN": {"bader_charge_without_and_with_the_hole_e": [-0.4, -1.21], "species'_gain_of_bader_electrons_with_the_hole": 0.09, "correction_for_the_hole's_images_already_included_eV": 2.28}}, {"line": "C 1s", "atom": "C4", "which_is": "C in C5H14InO, bonded to H, O and 2 C", "atoms_like_it_with_itself": 1, "bond_lengths_ang": {"H": [1.09], "O": [1.46], "C": [1.51, 1.52]}, "height_over_the_clean_face's_outermost_heavy_atom_ang": 2.3, "binding_energy_eV": {"r²SCAN": 292.73, "HSE06": 292.81, "PBEsol": 292.7}, "shifts": [{"from": "free InMe2(OiPr)'s C bonded to H, O and 2 C", "eV": {"r²SCAN": 1.39, "HSE06": 1.44, "PBEsol": 1.29}, "initial-state_part_in_r²SCAN_eV": 1.84, "final-state_part_in_r²SCAN_eV": -0.45}], "in_r²SCAN": {"bader_charge_without_and_with_the_hole_e": [0.43, -0.58], "species'_gain_of_bader_electrons_with_the_hole": 0.08, "correction_for_the_hole's_images_already_included_eV": 2.29}}, {"line": "C 1s", "atom": "C5", "which_is": "C in C5H14InO, bonded to 3 H and C", "atoms_like_it_with_itself": 2, "bond_lengths_ang": {"H": [1.09, 1.09, 1.09], "C": [1.52]}, "height_over_the_clean_face's_outermost_heavy_atom_ang": 1.6, "binding_energy_eV": {"r²SCAN": 290.7, "HSE06": 290.72, "PBEsol": 290.65}, "shifts": [{"from": "free InMe2(OiPr)'s C bonded to 3 H and C (the mean of 2 such atoms, at 289.98 eV in r²SCAN, which lie from 289.88 to 290.08)", "eV": {"r²SCAN": 0.72, "HSE06": 0.74, "PBEsol": 0.62}, "initial-state_part_in_r²SCAN_eV": 1.3, "final-state_part_in_r²SCAN_eV": -0.58}], "in_r²SCAN": {"bader_charge_without_and_with_the_hole_e": [0.02, -1.1], "species'_gain_of_bader_electrons_with_the_hole": 0.06, "range_of_the_like_atoms'_initial-state_shifts_from_this_one_eV": [0.0, 0.24], "correction_for_the_hole's_images_already_included_eV": 2.23}}, {"line": "O 1s", "atom": "O6", "which_is": "surface O bonded to Si, and to In of the species", "atoms_like_it_with_itself": 1, "bond_lengths_ang": {"Si": [1.57], "species In": [2.06]}, "height_over_the_clean_face's_outermost_heavy_atom_ang": -0.3, "binding_energy_eV": {"r²SCAN": 535.81, "HSE06": 535.76, "PBEsol": 535.87}, "shifts": [{"from": "the substrate's own line", "eV": {"r²SCAN": -2.16, "HSE06": -2.2, "PBEsol": -2.07}, "initial-state_part_in_r²SCAN_eV": -1.56, "final-state_part_in_r²SCAN_eV": -0.6}], "in_r²SCAN": {"bader_charge_without_and_with_the_hole_e": [-1.52, -0.86], "correction_for_the_hole's_images_already_included_eV": 2.09}}], "agreement_of_the_functionals": {"shifts_whose_sign_they_agree_on": 7, "shifts_whose_sign_they_disagree_on": 0, "their_mean_span": "0.11 eV, or 9% of the shifts' mean size"}, "clean_face's_top_atoms'_binding_energies_in_r²SCAN_eV": ["O bonded to H and Si, 0.3 Å deep: 538.52", "O bonded to 2 Si, 1.3 Å deep: 538.13", "O bonded to 2 Si, 1.9 Å deep: 538.04", "O bonded to 2 Si, 2.9 Å deep: 537.98"], "structure": {"about": "In Å, with z along the outward normal. The atoms with lines are numbered, and the rest of the species and the slab's nearest atoms follow.", "cell_ang": [[12.857, 0.0, 0.0], [-2.052, 12.692, 0.0], [0.0, 0.0, 23.0]], "atoms": ["In1 0.00 0.00 0.00", "O2 1.53 1.75 -0.36", "C3 1.37 -1.59 0.47", "C4 2.16 2.67 0.59", "C5 3.10 3.59 -0.16", "O6 -0.05 0.10 -2.06", "H 2.24 1.29 -0.86", "H 0.96 -2.27 1.22", "H 1.57 -2.14 -0.44", "H 2.30 -1.17 0.86", "C -1.66 1.17 0.68", "H -1.96 0.94 1.70", "H -2.51 0.97 0.01", "H -1.40 2.22 0.61", "C 2.84 1.88 1.69", "H 3.94 3.02 -0.57", "H 2.58 4.10 -0.97", "H 3.51 4.34 0.52", "H 1.32 3.24 1.00", "H 3.64 1.27 1.28", "H 2.13 1.22 2.21", "H 3.27 2.56 2.43", "Si -0.11 -0.61 -3.46", "O 3.55 0.37 -1.64", "H 0.33 2.81 -1.34", "H 3.44 -0.59 -1.60", "O 0.49 0.41 -4.61", "O 1.30 5.18 -3.03", "O 0.75 -1.99 -3.54", "O 2.45 1.88 -3.48", "O -1.61 -1.08 -3.92", "H -2.61 3.10 -1.67", "Si 3.77 1.03 -3.13", "O -0.27 3.51 -1.64", "O 5.04 2.02 -3.04", "O 3.85 -3.05 -2.04", "O -3.51 3.18 -2.02", "O 3.81 5.37 -3.72", "Si 1.25 1.83 -4.58", "Si 0.03 4.18 -3.09", "O -2.94 1.13 -3.61", "H 4.75 -3.05 -1.69", "Si 2.34 5.98 -3.97"]}, "run_times": ["the ground state of a slab in VASP, in PBEsol and then r²SCAN and then HSE06, with its answer to a field (132 atoms): 1,325 s on 16 vCPUs (AMD EPYC).", "a core hole of a slab in VASP, in PBEsol and then r²SCAN and then HSE06, 6 runs (132 atoms): 609 to 1,114 s each on 16 vCPUs (AMD EPYC, Intel Xeon)."]}